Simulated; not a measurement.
{"formula": "Sr3Cr2O8", "space_group": "C2", "property": "relaxed structure and ground state", "method": {"name": "PBE0", "program": "dft", "in_general": "The crystal is relaxed with density functional theory in a plane-wave PAW code, using PBE0, a hybrid functional with a quarter of exact exchange, with spin. DFT starts from a learned potential's guess (PET-MAD or PET-OMat) where that lies near the starting structure, and from the starting structure too where the guess goes far. A few collinear magnetic orders are tried wherever a moment survives, and the relaxation keeps the starting symmetry unless such an order lowers it. All this is at 0 K, for perfectly ordered crystals, without zero-point energy, spin–orbit coupling, a Hubbard U or long-range dispersion forces. Here r²SCAN relaxes each crystal first and searches its magnetic orders. PBE0 then relaxes it again on a coarser k-mesh, and its energy is corrected to the usual mesh by the change that r²SCAN shows between the two. In HSE06, where we tested it, that leaves an error of about 2 meV per atom in an insulator, and up to 20 in a metal. Where both functionals give a crystal no moments and a gap of over 0.15 eV, and r²SCAN shows that the coarser mesh displaces its structure, that is corrected in the same way."}, "caution": "Some of these results are doubtful; see the notes after them.", "values": {"volume_Å3_per_atom": 13.88, "density_g_per_cm3": 4.55, "formation_energy_eV_per_atom": -2.452, "band_gap_eV": 3.1, "least_direct_gap_eV": 3.15, "magnetic_order": "ferromagnetic", "net_spin_moment_μB_per_formula_unit": 2.0, "largest_atomic_spin_moment_μB": 0.75}, "structure": {"cell": {"a": 9.674, "b": 5.574, "c": 7.419, "beta": 115.59}, "sites": [["Sr", "2a", 0, 0, 0], ["Sr", "4c", 0.2028, 0.9614, 0.6093], ["Cr", "4c", 0.094, 0.4637, 0.7829], ["O", "4c", 0.0108, 0.716, 0.2962], ["O", "4c", 0.0218, 0.2236, 0.3121], ["O", "4c", 0.1741, 0.4216, 0.0288], ["O", "4c", 0.2304, 0.4659, 0.6976]], "relaxed_in": "PBE0", "starting_structure": "a measured one from the Crystallography Open Database", "before_relaxation": {"space_group": "R-3m", "cell": {"a": 5.562, "c": 20.221}, "sites": [["Sr", "3a", 0, 0, 0], ["Sr", "6c", 0, 0, 0.203], ["Cr", "6c", 0, 0, 0.405], ["O", "6c", 0, 0, 0.323], ["O", "18h", 0.164, 0.836, 0.103]]}}, "measured": ["Measured at an unlisted temperature, in space group R-3m: a = 5.562 Å and c = 20.221 Å (Cuno and Müller-Buschbaum, Zeitschrift für anorganische und allgemeine Chemie, 1989; COD 2002131). The relaxed volume is 0.1% smaller. The relaxed crystal is less symmetric than the measured one: its cell's shape differs by strains of up to 0.7%, and its atoms are displaced by up to 0.23 Å."], "notes_on_the_results": {"notes": ["Relaxed Sr₃Cr₂O₈: space group C2, 13 atoms in the primitive cell, 13.88 Å³ per atom, 4.55 g/cm³", "The crystal began in space group R-3m with 13 atoms in the primitive cell, and lost some of that symmetry.", "Neighbours: Sr1 has 10 O (8 at 2.56 to 2.84 and 2 at 3.28 Å) [2 more O at 3.60 Å]. Sr2 has 10 O at 2.43 to 2.92 Å. Cr has 4 O (1 at 1.66, 1 at 1.68 and 2 at 1.69 Å) [CrO₄ tetrahedron, angles 105 to 115°]. O1, O2 and O4 have 1 Cr at 1.68 to 1.69 Å and 4 Sr at 2.56 to 2.92 Å. O3 has 1 Cr at 1.66 Å and 3 Sr (1 at 2.43, 1 at 2.84 and 1 at 3.28 Å). The shortest Sr–Cr distance is 3.37 Å, Sr–Sr 3.54 Å and Cr–Cr 3.79 Å.", "Formation energy: −2.452 eV per atom, from fcc Sr (space group Fm-3m), antiferromagnetic bcc Cr (space group Im-3m) and O₂ molecules.", "Magnetism: ferromagnetic, with a net moment of 2.00 μB per formula unit (μ₀M = 0.129 T). The moments within atomic spheres, whose radii are about 0.4 of each atom's shortest bond and so grow with it, are Cr 0.75 μB. r²SCAN's lowest order has no gap, so the orders were also searched in r²SCAN with a U, and its best with opposed spins was then relaxed in PBE0 too. In PBE0 that lies 1.8 meV per Cr above parallel spins. In r²SCAN itself, the best order with opposed spins lies within 0.1 meV per Cr of parallel spins.", "r²SCAN had relaxed the crystal to 13.84 Å³ per atom.", "The first relaxation, in r²SCAN, ended with no gap, so PBE0 was also started from the starting structure. That start ended within 4 meV per atom of the first, which is too near to rank them on these k-meshes. The first one's result is given.", "Band gap (PBE0): 3.10 eV, indirect, from the zone-boundary point k = (0.5, 0.5, 0) to a point near k = (0.39, 0.25, −0.62). Both edges belong to the majority spin. The least direct gap within one spin is 3.15 eV, at the zone-boundary point k = (0.5, 0.5, 0). On this structure r²SCAN's gap is 0.24 eV, and its least direct gap within one spin is 0.30 eV. Here k is in the reciprocal axes of the conventional cell."]}, "run_times": {"this_calculation": ["r²SCAN single point, 31 runs: from 5 s (13 atoms, 128 k-points, light settings) to 3.1 min (13 atoms, 108 k-points, spin-polarised, light settings) on 4 vCPUs, summing to 18 min.", "r²SCAN single point, 37 runs (spin-polarised): from 6 s (26 atoms, 64 k-points, light settings) to 5.5 min (26 atoms, 392 k-points) on 16 vCPUs, summing to 40 min.", "r²SCAN relaxation, 6 runs (spin-polarised): from 93 s (13 atoms, 245 k-points, 6 steps) to 10 min (26 atoms, 120 k-points, 10 steps) on 16 vCPUs, summing to 30 min.", "r²SCAN+U single point, 30 runs: from 4 s (13 atoms, 108 k-points, light settings) to 1.8 min (13 atoms, 245 k-points, spin-polarised) on 4 vCPUs, summing to 14 min.", "r²SCAN+U single point, 8 runs (26 atoms, spin-polarised, light settings): from 10 s (64 k-points) to 26 s (54 k-points) on 16 vCPUs, summing to 2.1 min.", "r²SCAN+U search for the lowest filling of the orbitals, 4 runs (13 atoms, 16 k-points, spin-polarised, light settings): 8 to 84 s each on 4 vCPUs, summing to 2.9 min.", "PBE0 single point, 17 runs (spin-polarised): from 1.9 min (13 atoms, 4×4×4 k-mesh) to 16 min (26 atoms, 32 k-points) on 16 vCPUs, summing to 1.8 h.", "PBE0 single point, 2 runs (26 atoms, 49 k-points, spin-polarised): 5.2 to 9.3 min each on 32 vCPUs (AMD EPYC).", "PBEsol+U single point, 27 runs (spin-polarised): from 4 s (13 atoms, 16 k-points) to 50 s (26 atoms, 9 k-points) on 4 vCPUs, summing to 5.5 min.", "PBEsol+U single point (26 atoms, 9 k-points, spin-polarised): 28 s on 16 vCPUs (Intel Xeon).", "PBEsol+U search for the lowest filling of the orbitals, 8 runs (spin-polarised, light settings): from 41 s to 5.5 min (both of those: 26 atoms, 9 k-points) on 4 vCPUs, summing to 13 min.", "PBE0 relaxation (26 atoms, 49 k-points, spin-polarised, 7 steps): 38 min on 32 vCPUs (Intel Xeon).", "PBE0 relaxation, 6 runs (spin-polarised): from 7.5 min (13 atoms, 98 k-points, 2 steps) to 2.9 h (13 atoms, 98 k-points, 14 steps) on 16 vCPUs, summing to 7.7 h.", "PBEsol+U single point, with its SCF unconverged (13 atoms, 16 k-points, spin-polarised): 22 s on 4 vCPUs (AMD EPYC).", "r²SCAN single point with band energies, 2 runs (13 atoms, 525 k-points, spin-polarised): 1.8 min (bands at 52 k-points) and 1.9 min (bands at 189 k-points) on 16 vCPUs (Intel Xeon).", "PBE0 single point with band energies (13 atoms, 45 k-points, bands at 5 k-points, spin-polarised): 2.4 min on 16 vCPUs (AMD EPYC).", "Together these used 205 vCPU-hours."]}}